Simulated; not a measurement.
{"material": "P4/mmm CuAu(110) on P4/nmm InBi(001)", "family": "joints between two conductors", "design": {"substrate": "InBi", "film": "CuAu", "fit": 1}, "method": "One abrupt interface between two stoichiometric slabs in vacuum, at 0 K, with the film strained to the substrate. Indices are on the axes of each space group's standard setting. Each crystal was relaxed beforehand in r²SCAN+rVV10 in VASP. The learned potential PET-MAD ranked its faces and endings, and with D3 chose the arrangement, and but for magnetic metals and some other magnets set the film's thinning and inner displacements and each slab's far face, which DFT holds as they are. r²SCAN+rVV10 in our DFT code (PAW, 480 eV, dipole correction) relaxed up to 6 Å on each side of the interface, and the same atoms of each slab alone, for up to three pairs of endings. The values are those of the pair with the highest work of separation less the cost of its two cuts, which is the potential's less what the bare slabs gain in DFT.", "check_against_measurements": {"summary": "The works were compared with published values for 30 pairs. The 6 pairs of solid elements, whose values rest on estimated surface energies, were 0.27 J/m² off (root mean square), but the 24 of a metal on a carbide, nitride or boride, mostly measured as liquid drops and then raised by 28% (the median by which the solid metals' calculated surface energies exceed their liquids' measured surface tensions), were 1.3 J/m² too high on average, and their differences hardly beat predicting none (1.15 against 1.26 J/m²). The work functions of 41 faces, nearly all of elements, were 0.31 eV off, and 0.11 eV too low on average. Works between other compounds, and the distance, are unchecked. About a fifth of the library was added after this comparison: most of its magnets, ordered alloys and semimetals, every crystal of over 24 atoms, and those with Pr, Nd or a noble gas.", "properties": {"work of separation": {"bar": "missed, with an error in a change of 1.18 J/m², against a bar of 0.45 and 1.44 for predicting no change", "least_change_taken_as_resolved": "1.45 J/m²"}, "contact potential": {"bar": "missed, with an error in a change of 0.41 eV, against a bar of 0.30 and 0.82 for predicting no change", "least_change_taken_as_resolved": "0.45 eV"}}}, "warnings": ["Nothing tests how far the two crystals would react in time, or whether this interface could be grown. Other faces, endings or oxygen contents can give very different values."], "caution": "Some of these results are doubtful; see the notes after them.", "substrate": {"formula": "InBi", "space_group": "P4/nmm", "face": "(001)", "cells_in_the_ending": 1, "outer_planes_before_relaxing": "Bi, In₂ at 1.9 Å", "on_the_relaxed_bare_face": "each element's outermost atom lies at a depth of 0.0 Å for Bi and 1.8 Å for In", "bare_work_function_eV": 4.47}, "film": {"formula": "CuAu", "space_group": "P4/mmm", "face": "(110)", "cells_in_the_ending": 1, "outer_planes_before_relaxing": "CuAu, CuAu at 2.0 Å", "on_the_relaxed_bare_face": "each element's outermost atom lies at a depth of 0.0 Å for Au and 0.1 Å for Cu", "note": "The lattice lengths are the unstrained crystal's, and the bare levels the strained film's.", "bare_work_function_eV": 4.85}, "fit": "8 cells of CuAu(110) on 5 of InBi(001), with [001] along [110], in 118.5 Å² and 156 atoms; the film is strained by +5.0% and +0.4% in the plane and −2.5% along its normal", "values": {"work_of_separation_J_per_m2": 1.09, "shortest_distance_across_A": 2.59, "contact_potential_eV": 0.38}, "standard_errors": {}, "definitions": {"work_of_separation_J_per_m2": "The energy to part the interface into two relaxed slabs, with the film still strained.", "shortest_distance_across_A": "The shortest distance between an atom of the substrate and one of the film.", "contact_potential_eV": "The film's work function less the substrate's, on the bare faces that join."}, "search": ["the learned potential PET-MAD, with D3's dispersion, relaxed 32 placings, and has a work of separation of 1.10 J/m² for this one", "InBi ends, before relaxing and in one cell of its face, in Bi, In₂ at 1.9 Å", "CuAu ends, before relaxing and in one cell of its face, in CuAu, CuAu at 2.0 Å", "CuAu's (110) is (100) on the fcc-like axes that are often used for it"], "other_endings": [], "bonding": "shortest distance across 2.59 Å (Cu–Bi, the film's atom first); contacts within 1.17 times their covalent radii and 0.7 Å of both atoms' shortest: Cu–Bi 5.1 per nm² at 2.59–3.00 Å, Au–Bi 8.4 per nm² at 2.87–3.28 Å", "structure": {"cell_A": [[4.867, 4.867, 0.0], [-14.602, 9.735, 0.0], [0.0, 0.0, 40.32]], "symbols": "Bi In In Bi Bi In In Bi Bi In In Bi Bi In In Bi Bi In In Bi Bi In In Bi Bi In In Bi Bi In In Bi Bi In In Bi Bi In In Bi Bi In In Bi Bi In In Bi Bi In In Bi Bi In In Bi Bi In In Bi Cu Au Cu Au Cu Au Cu Au Cu Au Cu Au Cu Au Cu Au Cu Au Cu Au Cu Au Cu Au Cu Au Cu Au Cu Au Cu Au Cu Au Cu Au Cu Au Cu Au Cu Au Cu Au Cu Au Cu Au Cu Au Cu Au Cu Au Cu Au Cu Au Cu Au Cu Au Cu Au Cu Au Cu Au Cu Au Cu Au Cu Au Cu Au Cu Au Cu Au Cu Au Cu Au Cu Au Cu Au Cu Au Cu Au Cu Au Cu Au", "substrate_atoms": 60, "positions_from_the_learned_potential_A": [[-9.72, 12.18, 7.14], [-9.73, 9.74, 8.93], [-7.29, 12.17, 8.93], [-7.3, 9.74, 10.82], [-9.73, 12.17, 12.14], [-9.73, 9.73, 14.04], [-7.3, 12.17, 14.04], [-7.3, 9.73, 15.94], [-9.71, 12.13, 17.32], [-9.68, 9.7, 19.23], [-7.28, 12.08, 19.2], [-7.1, 9.51, 20.9], [-4.85, 7.31, 7.14], [-4.86, 4.87, 8.93], [-2.42, 7.3, 8.93], [-2.43, 4.87, 10.82], [-4.87, 7.3, 12.14], [-4.87, 4.87, 14.04], [-2.43, 7.3, 14.04], [-2.43, 4.87, 15.94], [-4.76, 7.2, 17.1], [-4.98, 4.88, 19.13], [-2.46, 7.38, 19.15], [-2.58, 4.96, 21.0], [-9.72, 7.31, 7.14], [-4.86, 9.74, 8.93], [-7.29, 7.3, 8.93], [-7.3, 4.87, 10.82], [-9.73, 7.3, 12.14], [-4.87, 9.73, 14.04], [-7.3, 7.3, 14.04], [-2.43, 9.73, 15.94], [-9.85, 7.43, 17.14], [-4.88, 9.74, 18.8], [-7.3, 7.3, 18.81], [-7.53, 5.07, 20.86], [0.01, 2.44, 7.14], [0.0, 0.0, 8.93], [-12.16, 12.17, 8.93], [-12.17, 9.74, 10.82], [-0.0, 2.43, 12.14], [0.0, 0.0, 14.04], [2.43, 2.43, 14.04], [-12.17, 9.73, 15.94], [-0.01, 2.44, 17.26], [4.85, 4.86, 19.15], [-12.17, 12.14, 19.15], [-12.15, 9.65, 21.03], [0.01, 7.31, 7.14], [0.0, 4.87, 8.93], [-2.42, 2.44, 8.93], [2.43, 4.87, 10.82], [-0.0, 7.3, 12.14], [-0.0, 4.87, 14.04], [-2.43, 2.43, 14.04], [2.43, 4.87, 15.94], [0.0, 7.28, 17.28], [-0.07, 4.86, 19.17], [-2.44, 2.45, 19.16], [2.39, 4.86, 21.07], [-3.16, 5.53, 33.1], [-5.89, 5.83, 33.18], [-4.68, 7.05, 31.21], [-4.37, 4.31, 31.15], [-3.16, 5.54, 29.17], [-5.9, 5.84, 29.18], [-4.69, 7.06, 27.23], [-4.35, 4.34, 27.18], [-3.15, 5.53, 25.08], [-5.86, 5.88, 25.23], [-4.63, 7.0, 23.25], [-4.47, 4.21, 23.15], [-0.11, 2.49, 33.1], [-2.85, 2.79, 33.18], [-1.64, 4.01, 31.21], [-1.33, 1.27, 31.15], [-0.12, 2.5, 29.17], [-2.85, 2.8, 29.18], [-1.63, 4.0, 27.18], [-1.36, 1.25, 27.19], [-0.12, 2.49, 25.26], [-2.89, 2.77, 25.22], [-1.67, 4.05, 23.33], [-1.18, 1.42, 23.19], [-11.67, 9.18, 33.1], [-9.54, 14.35, 33.18], [-13.2, 10.7, 31.21], [-8.02, 12.83, 31.15], [-11.68, 9.19, 29.17], [-9.55, 14.36, 29.18], [-13.21, 10.72, 27.18], [-8.01, 12.85, 27.18], [-11.69, 9.2, 25.09], [-9.57, 14.32, 25.22], [-13.16, 10.67, 23.32], [-8.14, 12.72, 23.17], [-8.63, 6.14, 33.1], [-6.5, 11.31, 33.18], [-10.15, 7.66, 31.21], [-4.98, 9.79, 31.15], [-8.64, 6.15, 29.17], [-6.51, 11.32, 29.18], [-10.15, 7.65, 27.23], [-4.99, 9.79, 27.17], [-8.61, 6.12, 25.14], [-6.46, 11.35, 25.23], [-10.22, 7.72, 23.24], [-4.96, 9.8, 23.12], [-0.72, 7.96, 33.1], [-3.46, 8.27, 33.18], [-2.24, 9.49, 31.21], [-1.94, 6.75, 31.15], [-0.73, 7.97, 29.17], [-3.46, 8.27, 29.18], [-2.25, 9.49, 27.18], [-1.96, 6.73, 27.18], [-0.75, 7.99, 25.21], [-3.51, 8.23, 25.23], [-2.24, 9.48, 23.38], [-1.83, 6.85, 23.14], [2.32, 4.92, 33.1], [-0.42, 5.23, 33.18], [0.8, 6.44, 31.21], [1.1, 3.7, 31.15], [2.31, 4.93, 29.17], [-0.42, 5.23, 29.18], [0.77, 6.47, 27.22], [1.13, 3.73, 27.19], [2.31, 4.94, 25.1], [-0.39, 5.26, 25.22], [0.88, 6.37, 23.2], [0.96, 3.57, 23.2], [-9.24, 11.61, 33.1], [-11.98, 11.92, 33.18], [-10.76, 13.14, 31.21], [-10.46, 10.4, 31.15], [-9.25, 11.62, 29.17], [-11.98, 11.92, 29.18], [-10.75, 13.12, 27.22], [-10.48, 10.38, 27.18], [-9.22, 11.59, 25.22], [-11.95, 11.95, 25.22], [-10.83, 13.2, 23.2], [-10.34, 10.51, 23.16], [-6.2, 8.57, 33.1], [-8.93, 8.88, 33.18], [-7.72, 10.09, 31.21], [-7.41, 7.36, 31.15], [-6.2, 8.58, 29.17], [-8.94, 8.88, 29.18], [-7.72, 10.1, 27.18], [-7.41, 7.36, 27.18], [-6.22, 8.59, 25.12], [-8.97, 8.83, 25.23], [-7.71, 10.09, 23.37], [-7.43, 7.34, 23.12]], "relaxed_positions_A": [[-9.72, 12.18, 7.14], [-9.73, 9.74, 8.93], [-7.29, 12.17, 8.93], [-7.3, 9.74, 10.82], [-9.73, 12.17, 12.14], [-9.73, 9.73, 14.04], [-7.3, 12.17, 14.04], [-7.3, 9.73, 15.94], [-9.71, 12.13, 17.35], [-9.68, 9.69, 19.23], [-7.27, 12.09, 19.21], [-7.12, 9.54, 20.93], [-4.85, 7.31, 7.14], [-4.86, 4.87, 8.93], [-2.42, 7.3, 8.93], [-2.43, 4.87, 10.82], [-4.87, 7.3, 12.14], [-4.87, 4.87, 14.04], [-2.43, 7.3, 14.04], [-2.43, 4.87, 15.94], [-4.8, 7.24, 17.13], [-4.96, 4.9, 19.15], [-2.47, 7.37, 19.15], [-2.58, 4.98, 21.04], [-9.72, 7.31, 7.14], [-4.86, 9.74, 8.93], [-7.29, 7.3, 8.93], [-7.3, 4.87, 10.82], [-9.73, 7.3, 12.14], [-4.87, 9.73, 14.04], [-7.3, 7.3, 14.04], [-2.43, 9.73, 15.94], [-9.81, 7.38, 17.17], [-4.87, 9.73, 18.88], [-7.29, 7.3, 18.88], [-7.47, 5.02, 20.88], [0.01, 2.44, 7.14], [0.0, 0.0, 8.93], [-12.16, 12.17, 8.93], [-12.17, 9.74, 10.82], [0.0, 2.43, 12.14], [0.0, 0.0, 14.04], [2.43, 2.43, 14.04], [-12.17, 9.73, 15.94], [-0.01, 2.44, 17.35], [4.86, 4.85, 19.2], [-12.16, 12.14, 19.2], [-12.12, 9.64, 21.07], [0.01, 7.31, 7.14], [0.0, 4.87, 8.93], [-2.42, 2.44, 8.93], [2.43, 4.87, 10.82], [0.0, 7.3, 12.14], [0.0, 4.87, 14.04], [-2.43, 2.43, 14.04], [2.43, 4.87, 15.94], [-0.01, 7.31, 17.32], [-0.06, 4.88, 19.22], [-2.45, 2.46, 19.21], [2.39, 4.86, 21.11], [-3.15, 5.53, 33.11], [-5.88, 5.83, 33.18], [-4.67, 7.05, 31.22], [-4.37, 4.31, 31.16], [-3.16, 5.54, 29.18], [-5.89, 5.84, 29.19], [-4.69, 7.07, 27.26], [-4.34, 4.35, 27.18], [-3.13, 5.52, 25.08], [-5.83, 5.91, 25.24], [-4.64, 7.03, 23.23], [-4.49, 4.2, 23.17], [-0.11, 2.49, 33.11], [-2.84, 2.79, 33.18], [-1.63, 4.01, 31.22], [-1.32, 1.27, 31.16], [-0.11, 2.5, 29.18], [-2.85, 2.8, 29.19], [-1.6, 3.99, 27.18], [-1.36, 1.24, 27.19], [-0.11, 2.5, 25.29], [-2.9, 2.76, 25.24], [-1.67, 4.05, 23.36], [-1.16, 1.44, 23.22], [-11.67, 9.18, 33.11], [-9.54, 14.35, 33.18], [-13.19, 10.7, 31.22], [-8.02, 12.83, 31.16], [-11.67, 9.19, 29.18], [-9.54, 14.36, 29.19], [-13.22, 10.74, 27.18], [-7.99, 12.87, 27.18], [-11.69, 9.21, 25.08], [-9.57, 14.31, 25.23], [-13.15, 10.67, 23.34], [-8.15, 12.7, 23.19], [-8.62, 6.14, 33.11], [-6.49, 11.31, 33.18], [-10.15, 7.66, 31.22], [-4.97, 9.79, 31.16], [-8.63, 6.15, 29.18], [-6.5, 11.32, 29.19], [-10.13, 7.65, 27.26], [-4.98, 9.79, 27.18], [-8.59, 6.11, 25.17], [-6.43, 11.37, 25.24], [-10.19, 7.7, 23.23], [-4.95, 9.81, 23.16], [-0.72, 7.96, 33.11], [-3.45, 8.27, 33.18], [-2.24, 9.49, 31.22], [-1.93, 6.75, 31.16], [-0.72, 7.97, 29.18], [-3.46, 8.27, 29.19], [-2.23, 9.48, 27.17], [-1.96, 6.72, 27.18], [-0.76, 8.01, 25.24], [-3.53, 8.21, 25.24], [-2.24, 9.49, 23.41], [-1.81, 6.87, 23.17], [2.33, 4.92, 33.11], [-0.41, 5.23, 33.18], [0.8, 6.44, 31.22], [1.11, 3.7, 31.16], [2.32, 4.93, 29.18], [-0.41, 5.23, 29.19], [0.77, 6.48, 27.24], [1.14, 3.75, 27.19], [2.32, 4.93, 25.08], [-0.38, 5.28, 25.24], [0.88, 6.38, 23.21], [0.94, 3.56, 23.22], [-9.23, 11.61, 33.11], [-11.97, 11.92, 33.18], [-10.76, 13.14, 31.22], [-10.45, 10.4, 31.16], [-9.24, 11.62, 29.18], [-11.97, 11.92, 29.19], [-10.72, 13.11, 27.24], [-10.49, 10.37, 27.18], [-9.19, 11.58, 25.26], [-11.93, 11.96, 25.24], [-10.82, 13.2, 23.21], [-10.31, 10.53, 23.18], [-6.19, 8.57, 33.11], [-8.93, 8.88, 33.18], [-7.71, 10.09, 31.22], [-7.41, 7.35, 31.16], [-6.2, 8.58, 29.18], [-8.93, 8.88, 29.19], [-7.73, 10.11, 27.17], [-7.41, 7.36, 27.18], [-6.23, 8.61, 25.14], [-8.99, 8.81, 25.24], [-7.7, 10.08, 23.41], [-7.43, 7.34, 23.16]], "largest_force_eV_per_A": 0.026}, "notes_on_the_results": {"warnings": ["The calculated cell of InBi differs in shape from its measured one by over 5%, so the fit and the strains may not be the real crystal's.", "The calculated cell of CuAu differs in shape from its measured one by over 5%, so the fit and the strains may not be the real crystal's."]}, "run_times": ["structure search with the learned potential PET-MAD and D3 (156 atoms): 151 s on 16 vCPUs (AMD EPYC).", "r²SCAN+rVV10 relaxation of a slab in our DFT code, 3 runs (60 to 156 atoms): 62 to 831 s each on 16 vCPUs (AMD EPYC, Intel Xeon).", "r²SCAN+rVV10 single point of a slab in our DFT code (156 atoms): 228 s on 60 vCPUs (AMD EPYC).", "r²SCAN+rVV10 single point of a slab in our DFT code, 2 runs (60 to 96 atoms): 37 to 179 s each on 16 vCPUs (AMD EPYC, Intel Xeon)."]}